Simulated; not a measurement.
{"formula": "CaRu2O6", "space_group": "Pnma", "property": "band gap", "method": {"name": "HSE06, without phonons or spin–orbit coupling", "program": "dft", "known_error": "In our one test on a magnet of a 4d or 5d metal HSE06's gap was about 2 eV wider than the measured one, and in 44 magnetic insulators of 3d metals it missed by 0.7 eV on average."}, "notes": ["The remaining notes are on the crystal's structure and ground state.", "r²SCAN can choose the wrong magnetic order, or give one to a crystal that really has none."], "caution": "Some of these results are doubtful; see the notes after them.", "values": {"band_gap_eV": 1.43, "gap_type": "direct", "valence_top_at": "Γ", "conduction_bottom_at": "Γ", "least_direct_gap_eV": 1.43}, "structure": {"cell": {"a": 10.782, "b": 7.309, "c": 5.294}, "sites": [["Ca", "4c", 0.0456, 0.25, 0.0452], ["Ru", "8d", 0.1394, 0.501, 0.5589], ["O", "4c", 0.1446, 0.25, 0.4457], ["O", "4c", 0.3744, 0.25, 0.1733], ["O", "8d", 0.0231, 0.5418, 0.2742], ["O", "8d", 0.2177, 0.0627, 0.8676]], "relaxed_in": "r²SCAN", "starting_structure": "a guess, made by putting other elements into another crystal's structure, and relaxing or resizing it with learned potentials"}, "ground_state": {"method": "r²SCAN", "program": "dft", "energy_above_hull_meV_per_atom": 0, "band_gap_eV": 0.41, "magnetic_order": "antiferromagnetic"}, "notes_on_the_results": {"notes": ["HSE06 can hold up moments and open a false gap in a compound of a 4d or 5d metal that is really a metal, as many ruthenates and molybdates are.", "The remaining notes are on the crystal's structure and ground state.", "The ground state leaves out spin–orbit coupling, which is strong on Ru, and can change or remove the moments, and with them the order and any gap."]}, "run_times": {"this_property": ["HSE06 single point with band energies (36 atoms, 16 k-points, bands at 5 k-points, spin-polarised): 3.1 min on 16 vCPUs (AMD EPYC)."]}}